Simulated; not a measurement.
{"film": "amorphous In–Ga–Zn oxide (In:Ga:Zn = 2:1:3)", "defect": "an oxygen vacancy", "method": "Plane-wave PAW DFT in VASP 6.6.1, with the potentials In_d, Ga_d_GW, Zn, O and H, at 450 eV, in a periodic amorphous cell of about 72 metal atoms, made self-consistent at the one k-point (¼, ¼, ¼). Each run begins with a rough one in PBEsol, which in a charged cell gives a BRMIX warning, as it starts from neutral atoms. Every run is a single point at a structure that r²SCAN relaxed in our DFT code, in a cell that a learned potential had quenched. A defect's structure is a minimum from a search about one site. It needn't be the lowest there, nor its charge the stable one. The cell has one defect for about 100 O, and a uniform background cancels any charge. Its O are matched to the perfect film's by the least movement, which also names any vacant site, and a distance from the defect is from the nearest of that site and its H. r²SCAN and LAK are meta-GGAs, and HSE06 is a screened hybrid. A quadrupole coupling, as NMR sees it, is C_Q = eQV_zz/h, where V_zz is the largest principal value in size of the electric field gradient at the nucleus, with the atoms at rest and no spin. η is that tensor's asymmetry, from 0 to 1, and near 1 the sign of C_Q means little. Q is 2.85783 for ²H, −25.58 for ¹⁷O, 772 for ¹¹⁵In, 107 for ⁷¹Ga and 122 for ⁶⁷Zn, in mb (Pyykkö, Mol. Phys. 116, 1328, 2018), the last good to 8%. The cores are frozen, so their polarisation is left out. The atoms described are any H, any hydroxyl's O, the nearest metal to any H on metal and, where electrons are trapped, the nearby metal or pair of metals whose spheres gain most s electrons in r²SCAN. Beside an H, those must also match the metals that hold the electrons in our DFT code. If that leaves no O or no metal, the most changed one is added, which is that within 4 Å whose 1s level the defect moves most, up or down. In, Ga and Zn count as bonded to O within 2.65, 2.35 and 2.5 Å, and to H within 2.45, 2.2 and 2.25, and H to O within 1.3.", "film's_making": "The film is modelled by 7 cubic, periodic and stoichiometric cells of 162 atoms, with no surface and no hydrogen of their own. A learned potential cooled each from a melt, at 10 K/ps from 1,900 to 700 K, at no pressure. 3 more of this film's cells were dropped for beginning to crystallise. r²SCAN relaxed the cells to zero pressure, though a cube keeps a shear stress of about 1 GPa, and aged them: it put a vacancy (neutral, and +2) or a proton at each O, or a hydride beside each metal atom, relaxed, undid that and relaxed again, and kept any form that was over 0.04 eV lower with no O–O or metal–metal bond. A wider search can still find lower ones. A sputtered or ALD film isn't made so, and its structure may differ.", "known_errors": "Against PySCF's r²SCAN with all electrons in 11 small molecules, the gradients at In, Ga and Zn were on average 10 to 12% too small with the usual potentials, and 2 to 4% with semicore ones, which free the next s and p shells. With either they were about 4% too small at O, and 3% too large at H. In four cells of amorphous InGaZnO₄, semicore potentials raised In's by 10%, Ga's by 9% and Zn's by 4%. No value here is corrected for that. In five defects' cells with the usual potentials, a cutoff of 600 eV or four k-points moved an element's in r²SCAN by under 1% on average. No larger cell was tried, and no second code has repeated a film.", "lab_check": "Against seven measured couplings of Zn, Ga and O in crystalline oxides and hydroxides, r²SCAN's median miss was 20%, which misses our bar of 15%, LAK's 20% and HSE06's 18%. r²SCAN's were 20 to 26% too small at three Ga, 43% at the one Zn, and up to 17% too large at three O. With semicore potentials, which we tried afterwards, its median miss was 18%. We found none at In or H, or in a film.", "series": "Quadrupole couplings: oxygen vacancies in amorphous In–Ga–Zn oxide (In:Ga:Zn = 2:1:3)", "cell": {"name": "cell 6, site 119", "atoms_with_no_defect": "In24 Ga12 Zn36 O90", "side_Å": 12.56, "film's_density_g/cm³": 6.06}, "charge": "+2", "metals_about_the_vacant_site_in_the_perfect_film": "In3Zn", "atoms_within_4_Å_of_the_defect_or_described_below,_by_their_numbers_in_this_cell,_xyz_in_Å": "the vacant site: 0.00 0.00 0.00; O 79: 0.89 0.05 -1.40; O 92: 0.24 0.88 1.96; In 10: 0.22 -1.94 -0.99; Zn 40: 1.92 0.89 1.03; In 11: -0.20 1.91 -1.45; In 20: -1.18 -0.72 2.09; O 80: 0.25 -2.27 1.42; O 122: -1.94 -1.64 -0.99; Zn 66: -2.76 0.10 -0.60; O 139: -2.54 0.63 1.27; O 141: 1.55 2.53 -0.22; O 140: -2.02 1.19 -2.11; Zn 63: -1.49 2.22 1.84; O 93: 3.21 -0.58 0.78; O 119: -1.28 3.19 0.16; Zn 39: 2.42 0.22 -2.66; O 136: 2.14 -2.88 -0.59; In 17: 2.43 -2.46 1.59; Zn 50: -2.47 -3.10 0.30; Zn 52: 3.57 -1.49 -0.93", "nuclei": [{"nucleus": "¹⁷O of atom 80", "is": "the most changed O within 4 Å", "neighbours_(and_how_many_O_each_metal_has)": "Ga at 1.92 Å (4 O), In at 2.19 Å (6 O), In at 2.21 Å (5 O), In at 2.43 Å (6 O)", "from_the_defect_Å": 2.69, "in_the_perfect_film": "Ga at 1.84 Å (4 O), In at 2.08 Å (6 O), In at 2.17 Å (6 O)", "moved_from_there_Å": 0.33, "in_the_perfect_film_in_r²SCAN": {"C_Q_MHz": 4.48, "η": 0.44}, "C_Q_MHz": {"r²SCAN": -3.52, "LAK": -3.48, "HSE06": -3.57}, "η": {"r²SCAN": 0.74, "LAK": 0.67, "HSE06": 0.79}}, {"nucleus": "¹¹⁵In of atom 10", "is": "the most changed metal within 4 Å", "neighbours": "O at 2.11, 2.14, 2.18, 2.18, 2.43 and 2.58 Å; nearest metal Zn at 3.20 Å", "from_the_defect_Å": 2.19, "in_the_perfect_film": "O at 2.05, 2.08, 2.21, 2.23 and 2.26 Å; nearest metal Zn at 3.29 Å", "moved_from_there_Å": 0.52, "in_the_perfect_film_in_r²SCAN": {"C_Q_MHz": -370, "η": 0.29}, "C_Q_MHz": {"r²SCAN": 120, "LAK": 118, "HSE06": 126}, "η": {"r²SCAN": 0.53, "LAK": 0.53, "HSE06": 0.53}}], "other_atoms_within_4_Å": {"columns": "the atom (and its neighbours), its distance from the defect in Å, C_Q in MHz in the perfect film in r²SCAN, the same here in r²SCAN, LAK and HSE06, and η here in r²SCAN", "rows": ["O 79 (In2Zn, was In2Zn2) 1.66 1.20 5.26 4.93 5.51 0.48", "O 92 (InZn3) 2.16 1.20 2.12 1.97 2.26 0.41", "Zn 40 (4 O, was 5 O) 2.36 -14.5 -19.5 -19.9 -20.3 0.38", "In 11 (5 O, was 6 O) 2.41 -206 311 307 327 0.45", "In 20 (5 O, was 6 O) 2.50 -107 189 187 200 0.52", "O 122 (InGaZn2) 2.72 2.06 2.84 2.76 -2.93 0.98", "Zn 66 (4 O) 2.83 19.8 21.7 22.2 22.2 0.47", "O 139 (InZn3) 2.91 2.82 2.60 -2.40 2.75 0.96", "O 141 (InGaZn2) 2.98 -2.48 -2.40 -2.27 -2.53 0.35", "O 140 (InGaZn2) 3.15 2.78 3.12 2.91 3.28 0.70", "Zn 63 (4 O) 3.25 -21.3 26.8 27.3 -27.8 0.99", "O 93 (In2Zn2) 3.36 -1.86 -2.09 -2.00 -2.14 0.31", "O 119 (InZn3) 3.44 2.56 2.15 2.05 2.25 0.79", "Zn 39 (4 O) 3.60 -16.9 -15.9 -16.1 -16.5 0.60", "O 136 (In3Zn) 3.64 2.61 2.90 2.71 3.11 0.36", "In 17 (6 O) 3.81 -247 -108 -106 -114 0.85", "Zn 50 (4 O) 3.98 -19.3 21.6 22.0 22.1 0.83", "Zn 52 (4 O) 3.98 43.9 40.2 40.8 40.4 0.04"]}, "run_times": ["r²SCAN ground state, with core levels and field gradients, in VASP, 2 runs (161 to 162 atoms): 612 to 712 s each on 16 vCPUs (AMD EPYC, Intel Xeon).", "LAK ground state, with core levels and field gradients, in VASP (161 atoms): 702 s on 16 vCPUs (AMD EPYC).", "HSE06 ground state, with core levels and field gradients, in VASP (161 atoms): 3,624 s on 16 vCPUs (AMD EPYC)."]}